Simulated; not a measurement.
{"film": "TaN", "face": "ε-TaN(10-11)", "precursor": "TaCp(CO)4", "co_reactants": ["(CH3)2NNH2"], "abbreviations": {"CpH": "cyclopentadiene, C5H6", "Cp": "cyclopentadienyl, C5H5"}, "about": "A calculated cycle of thermal atomic layer deposition (ALD), in growth on one face of the film itself, so it says nothing of nucleation on another material. Its values are calculated, and use a measurement only where they say so. The precursor and the process may never have been tried, and volatility wasn't calculated. * marks an adsorbed species, (g) a gas and (s) a solid. Formulas show which atoms are joined, and no multiple bonds.", "caveat": "In rev-vdW-DF2's tests of this slab with Cl, CO and an adatom, a finer k-mesh than the energies' moved an energy of adsorption by up to 0.02 eV (0.7%), a wider cell (where the site was the same) by 0.006 eV (0.3%), and more held layers by 0.03 eV (1.1%), where the percentages are of those energies' mean size. Vibrations are taken on a rigid slab, so by the reduced mass the stretch of a bond to one of its N, other than H's, can be a quarter or more too low. The film is taken to be this form of the crystal, though it may grow in another, or be amorphous.", "series": ["Thermal ALD on ε-TaN(10-11) with (CH3)2NNH2, in which the metal's precursor changes", "Thermal ALD on ε-TaN(10-11) from TaCp(CO)4, in which the co-reactant changes", "Thermal ALD from TaCp(CO)4 and (CH3)2NNH2, in which the film or its face changes"], "conditions": "TaCp(CO)4 at 10 Pa for 2 s, then (CH3)2NNH2 at 100 Pa for 10 s, each followed by 5 s in vacuum.", "method": {"slab": "The slab was cut from the crystal at rev-vdW-DF2's lattice (a = 5.210, c = 2.913 Å), and is 9.2 Å thick, with its lowest 58% of atoms held and N outermost. In rev-vdW-DF2 it had the lowest surface energy of 12 endings with the film's own formula, of 4 low-index faces that aren't polar, each in its smallest cell.", "dft": "Plane-wave PAW DFT in our DFT code. Each adsorbed fragment and each step was calculated alone on a slab about 11 to 14 Å wide. Learned potentials proposed poses and paths, and rev-vdW-DF2 gave the structures and the adsorbates' harmonic vibrations. r²SCAN+rVV10, optB88-vdW and RPBE are single points on those. optB88-vdW is close kin to rev-vdW-DF2, so their agreement shows little. RPBE has no dispersion, and can leave a molecule unbound on those structures, which acts as a false barrier to its landing, so its kinetics means little for bulky precursors.", "network": "The steps were listed by rule: the loss of each ligand, the scissions of small fragments, chosen transfers of H and of ligands, and the ways to volatile products. A step outside that list may be faster. A metal complex or silane that any of our cycles doses is taken only in the pose in which it lands, even where a step makes it on the face. Some have a form that is lower by 0.2 to about 2 eV, so such a step can be far too slow. A larger ligand breaks down only by the one or two routes that a rough search with the learned potential PET-MAD found easiest, and takes H in one order. That choice matters: for one Ru precursor, adding other cycles' carbon fragments cut the growth 7 to 600 times, and the precursor's own deposition thousands of times. On a nitride the metal can also take one NH3, or a fragment of it, which may have fewer H as ligands leave. It keeps that while its other ligands leave in one assumed order. The metal and its N then join a nitride as at a kink, bare or with one adsorbed O, or in the further run with one halogen, and nitrides can grow in every run. No N bridges two adsorbed metal atoms, and the slab's own N can be bonded to, but leaves only by way of the solid. An amine or a hydrazine gives the metal N only by breaking on the face. For crowding, species with only N, H and the metal count as a co-reactant's, whichever reactant brought their N.", "rates": "Harmonic transition-state theory, on the adsorbates' own modes less a saddle's lowest, with those under 50 cm⁻¹ raised to that, and ideal gases with their full entropy. There's no tunnelling, and equivalent paths count once. Diffusion and a molecule's landing in its adsorbed state are assumed to have no barrier. An atom joins or leaves a solid, with no barrier, as a bare adatom. On a flat face a lone one usually lies well above the solid, so the last ligand may leave more easily at a real step or island. A metal atom can also do so with one of the face's O, as at a kink, and in a further run with one halogen. Either can give etching, which may or may not be real. Where DFT's layers of a compound film's own elements, or of Al or Zn, gather into islands, atoms also pass straight between those and the solids, which can speed etching as well as growth, though a step's values are a lone adatom's. Other atoms first have to leave theirs.", "simulation": "Our own mean-field rate equations, with 15 sites a nm² and nothing fitted to measurements, ran from the clean face for up to 100 cycles. Residues can go on building up for thousands, so even a growth that isn't marked as still changing may later fall, or stop. By-products never return, one with a metal, Si or B but no C or H leaves no faster than its vapour pressure in that functional allows (where it isn't also a reactant, and the calculated solids and 100 Pa of O2 can make it up; RPBE's is often many powers of ten above the others', and can give false etching), and the face keeps its structure. In a cycle, residues stay on top and block the face, and a solid that their chemical potentials favour is only noted. The precursor was also run by itself, on the steps that all its cycles on this face share, and once more with its metal's carbides, nitrides, oxides and phosphides free to grow and one atomic layer of the film within reach. Any carbon of its own can also become graphite, with no barrier, in a third such run, and in no other. In those three its own O, and its N except on a nitride, are crowded as its other fragments are. No other solid has a surface of its own, so the model can miss the growth of an oxide that ends a real window. The cycles ended sooner only where they repeated exactly, or were very slow to integrate. Any others are marked as still changing if their deposit varied by over 5% plus 0.005 atoms a nm² in the last 30, unless they swing. A swing's mean can depend on the time steps. The metal and each calculated compound of the film's two elements can grow, with no barrier to nucleation or to mixing, though a bare metal atom reaches a compound only through its pure solid, and one atomic layer of the earlier film can react in each cycle, or in the whole of a reactant's run by itself. Many windows rest on that depth. Bare foreign adatoms that are under 1e-20 a site name no solid, unless the face also holds islands of them, or bare carbon chains.", "crowding": "A fragment's binding weakens as in DFT's layers of it, or of one with the same two or more atoms other than H, and steeply beyond the densest, which a small cell can make too sharp for a large ligand. Any other, and NH3, is raised by the layer's spreading pressure times its van der Waals footprint, and if it's volatile by at most its binding. Any attraction in DFT's layers is left out, unless single atoms gather into islands. A gas with a calculated vapour pressure counts as volatile above 1e-4 Pa, a sharp switch that can itself start or stop the growth. Only this cycle's own layers lend their curves, so another cycle on this face may crowd the same fragment differently. A molecule that may lie on top of the layer takes almost no room, so one that evaporates slowly can pile up past a layer. A metal complex's saddle is raised as its reactants are, and any other by the mean of its two sides. There are no hydrogen bonds between unlike species, so NH3 and H2O are hindered too much. In 5678 of our rev-vdW-DF2 calculations of a fragment or a saddle in a layer of another, made after this rule was chosen, the mean rise was 0.52 eV, and 0.80 eV by this rule, whose mean error was 0.50 eV (77% of the rises' mean size). 40% of those layers were of O, CO, Cl or F, and 75% on pure metals. A full layer can jam, since a step's products need their whole size in it, which can give a false lack of growth. Growth can be very sensitive to those sizes: making one residue 7% smaller cut one cycle's a hundredfold, and giving fragments that differ only in H their own sizes, in place of one, moved some onsets by over 200 K, in several functionals alike. The model also assumes that H crowds only H, that bare metal atoms crowd only each other, that a co-reactant's own O, N, halogen, Si, B, Al or Zn species crowd only each other (but for O beside a halide or oxide precursor), and that all the rest crowd each other. In DFT's layers those groups do crowd each other. The assumption stands in for a real layer's defects and for reactions on top of it, so the groups' amounts can add up to more than a real face holds. One further run has a single group. Where a layer was calculated in two cells, and its lone fragment binds more strongly in the wider one than in the narrower, that gain is left out, as is any smaller repulsion."}, "checks_against_measurements": ["This model missed our pass mark against published processes (70% of each outcome right, and temperatures within 50 K, better than guessing their median and 75% in order). So did an earlier version, whose cases guided its changes. It ran at its own doses, on flat faces, and is fitted to no case, but wasn't built blind to any. Growth counted, self-limited or not, at any temperature that the paper tried, unless one foreign solid stayed favoured. The figures are rev-vdW-DF2's. Its new cases are too few for a pass. Of 6 processes that grew the metal, it grew it in 3, but all of those are just old cases with one more dose. In 6 that grew an oxide or a nitride, it grew no metal, but nothing else either. For 7 precursors, its temperatures of decomposition were a mean 219 K from the published ones (42% of the absolute temperature; +162 K with its sign), or 120 K (23%; +40 K) if their carbon can become graphite, against 85 K for guessing their median. Many of the published ones are only upper bounds, and one is disputed. On the old cases, which are no test of the changes, it grew the metal in 19 of the 24 that did (RPBE in 4, and rev-vdW-DF2 in 2 if every adsorbate crowds every other), and wrongly in 3 of the 11 that didn't. It was off by 78 K (16%; +58 K) in 18 lowest reported temperatures of growth, against 47 K for guessing, and by 267 K (50%; +255 K) in 8 of decomposition, or 126 K (24%; +37 K) with graphite, against 86 K. Temperatures outside 50 to 650 °C count as those ends, and without graphite 9 of the 15 precursors didn't decompose below 650 °C. Most of the processes that grew the metal burn the ligands of Ru, Rh or Ir, and none confirms the model's growth from a chloride, or of a silicide or an aluminide.", "The model also missed our pass mark on published processes for Co, Cu, Ni, Pt, W and four nitrides, with no silicide or aluminide among them. They were listed beforehand, but the model was then changed after runs on closely related cycles, and a few weren't calculated. In rev-vdW-DF2 it grew the metal in 13 of 15 that did (7 if every adsorbate crowds every other, and 4 in RPBE), though two of those were only a Cu precursor's own decomposition. The count stayed at 13 until more of nitrogen's steps were added, which made it 14, but that came after these results had been seen, so the gain is no test. It grew the metal in just 2 of 12 more that had been set aside as poorer tests. It grew a conducting nitride in 2 of 10 that did, and only from 450 °C. Of 28 that gave an oxide, another nitride or nothing, it wrongly grew the conductor in 11 (4 with that crowding), and nothing in 14. With O₂ or O₃ as the only co-reactant, all 12 processes of Co, Cu, Ni and W really gave oxides, but it gave the metal in 7. It was off by a mean 122 K (23% of the absolute temperature; +89 K with its sign) in 11 lowest reported temperatures of growth, most of all on the nitrides, against 79 K for guessing their median. In 11 temperatures of decomposition, many only bounds and none on Cu or Ni, it was off by 264 K (51%; +264 K), or 135 K (26%; +84 K) with graphite, against 66 K. Those figures count as 650 °C the 2 that didn't grow below that, and the 7 that didn't decompose (1 with graphite).", "Against the tabulated enthalpies of 26 whole reactions of 12 precursors (halides, carbonyls and RuO₄), for each molecule of precursor, the mean absolute error was 1.57 eV (47% of the mean size) in rev-vdW-DF2, 1.59 (47%) in r²SCAN+rVV10, 1.94 (57%) in optB88-vdW and 1.76 (52%) in RPBE. Every one was too far uphill in every method, so the methods' spread doesn't show this error. VASP repeated three of them in all but RPBE, and was a further 0.05 to 0.36 eV uphill (2% to 13% of the error). In rev-vdW-DF2, 93 differences between them of over 0.3 eV (5.1 on average) were 15% off, and 95% had the right sign. So rev-vdW-DF2 missed our pass mark (0.5 eV and 15%). For 3 that burn two precursors' ligands, the mean absolute error was 5.53 eV (8.9% of the mean size) in rev-vdW-DF2, 4.46 (7.1%) in r²SCAN+rVV10, 5.67 (9.1%) in optB88-vdW and 4.88 (7.8%) in RPBE. So rev-vdW-DF2 missed our pass mark (the same).", "Against 15 barriers of small molecules on Ru, Rh, Ir and NiAl, derived from measurements (three are those of functionals that match molecular beams, one of them RPBE), the mean absolute error was 0.41 eV (46% of the mean size) in rev-vdW-DF2, 0.50 (55%) in r²SCAN+rVV10, 0.35 (39%) in optB88-vdW and 0.16 (18%) in RPBE. On average rev-vdW-DF2 put the 7 from the gas 0.56 eV (77%) too low, the 5 splittings on the surface 0.29 eV (31%) too low and the 3 recombinations 0.28 eV (22%) too high. In rev-vdW-DF2, 29 differences between them of over 0.2 eV (0.87 on average) were 58% off, and 86% had the right sign. So rev-vdW-DF2 missed our pass mark (0.2 eV and 25%, with differences under 50% off and 85% right in sign). RPBE met it. Trends between faces are barely tested. No measured case had a halogen, a precursor or a large ligand, or was on Mo or a silicide.", "Against 9 binding energies of H, O and small molecules on Ru, Rh and Ir, derived from measurements, the mean absolute error was 0.33 eV (29% of the mean size) in rev-vdW-DF2, 0.49 (43%) in r²SCAN+rVV10, 0.33 (29%) in optB88-vdW and 0.29 (25%) in RPBE. In rev-vdW-DF2, all of them were too strong. RPBE's error is mostly that of NH₃ and two alkanes, which it binds too weakly or not at all. In rev-vdW-DF2, 7 differences between them of over 0.2 eV (0.61 on average) were 25% off, and 100% had the right sign. So rev-vdW-DF2 missed our pass mark (0.2 eV and 25%, with differences under 50% off and 85% right in sign). Trends between faces are barely tested. No measured case had a halogen, a precursor or a large ligand, or was on Mo or a compound."], "this_network": {"fragments": 114, "steps": {"with a saddle": 192, "with no saddle on their lowest proposed path": 4, "with an estimated top": 4, "dropped, since a fragment of theirs falls apart by itself": 2}, "layers": 19}, "how_steps_are_given": "Each functional's list is the reaction energy and the barrier (electronic, in eV), and log10 of the rate constant per second at 200, 300 and 400 °C. All are for the bare face, and count from reactants that lie apart, so crowding changes them. A rate is the constant times each reactant's coverage, and a landing's is for one site at its dose's pressure. The bonds and the prefactor are rev-vdW-DF2's, and the prefactor goes with the electronic barrier at 300 °C. The lists of fastest steps rank only scissions, chosen transfers and desorption, and not additions or most other reverse steps, which may be faster.", "cycle": {"simulation": "rev-vdW-DF2's at 400 °C", "outcome": "no growth of TaN, with solid C favoured", "route": "A closed route for one unit of film, which doesn't run at any useful rate. It's pieced together from the commonest steps in any of that simulation's cycles, with a preference for taking up a co-reactant and for ordinary by-products.", "net": {"reaction": "TaCp(CO)4(g) + (CH3)2NNH2(g) → TaN(s) + CpH(g) + CH3NCH2(g) + 1/2 CO2(g) + 3 CO(g) + 1/2 CH4(g)", "electronic energy, and free energy at 200, 300 and 400 °C with each gas at 1 bar, in eV": {"rev-vdW-DF2": [0.19, -2.85, -3.41, -3.96], "r²SCAN+rVV10": [0.21, -2.83, -3.39, -3.95], "optB88-vdW": [0.07, -2.97, -3.53, -4.08], "RPBE": [-0.1, -3.14, -3.7, -4.25]}, "agreement": "The functionals agree on the sign at 300 °C, where they differ by up to 0.31 eV, or 9% of its mean size."}, "doses": [{"dose": "TaCp(CO)4", "sum": "TaCp(CO)4(g) + H* + N* → TaN(s) + CpH(g) + 1/2 CO2(g) + 3 CO(g) + 1/2 C*", "steps": [{"step": "TaCp(CO)4(g) → TaCp(CO)4*", "rev-vdW-DF2": [-3.77, 0.0, 3.6, 3.6, 3.6], "r²SCAN+rVV10": [-4.39, 0.0, 3.6, 3.6, 3.6], "optB88-vdW": [-3.9, 0.0, 3.6, 3.6, 3.6], "RPBE": [-1.18, 0.0, 3.6, 3.6, 3.6]}, {"step": "TaCp(CO)4* + H* → Ta(CO)4* + CpH*", "note": "Its top isn't a converged saddle, but is held where a learned potential's was.", "rev-vdW-DF2": [-1.39, 4.5, 6.2, 7.4], "r²SCAN+rVV10": [-1.45, 0.95, 3.6, 5.5, 6.8], "optB88-vdW": [-1.23, 0.8, 5.2, 6.8, 8.0], "RPBE": [-1.18, 0.57, 7.6, 8.8, 9.6], "log10_prefactor": 13.8}, {"step": "Ta(CO)4* → Ta(CO)3* + CO*", "rev-vdW-DF2": [-0.62, 0.35, 8.8, 9.4, 9.8], "r²SCAN+rVV10": [-0.73, 0.4, 8.2, 8.9, 9.4], "optB88-vdW": [-0.55, 0.37, 8.6, 9.2, 9.7], "RPBE": [-0.18, 0.48, 7.4, 8.2, 8.8], "bonds_at_the_saddle": "Ta–C 2.67 Å", "log10_prefactor": 12.5}, {"step": "Ta(CO)3* → Ta(CO)2* + CO*", "rev-vdW-DF2": [-0.09, 0.35, 8.7, 9.4, 9.8], "r²SCAN+rVV10": [-0.18, 0.39, 8.3, 9.0, 9.5], "optB88-vdW": [-0.05, 0.36, 8.7, 9.3, 9.8], "RPBE": [0.33, 0.44, 7.7, 8.5, 9.1], "bonds_at_the_saddle": "Ta–C 2.97 Å", "log10_prefactor": 12.4}, {"step": "CpH* → CpH(g)", "rev-vdW-DF2": [2.67, 2.67, -9.7, -4.8, -1.3], "r²SCAN+rVV10": [3.07, 3.07, -13.9, -8.2, -4.3], "optB88-vdW": [2.64, 2.64, -9.3, -4.4, -1.1], "RPBE": [1.21, 1.21, 5.9, 8.1, 9.6], "log10_prefactor": 18.7}, {"step": "Ta(CO)2* → Ta(CO)* + CO*", "rev-vdW-DF2": [0.82, 0.84, 4.1, 5.7, 6.8], "r²SCAN+rVV10": [0.85, 0.97, 2.8, 4.7, 6.0], "optB88-vdW": [0.81, 0.81, 4.2, 5.7, 6.9], "RPBE": [0.92, 0.92, 2.9, 4.7, 6.0], "bonds_at_the_saddle": "Ta–C 3.21 Å", "log10_prefactor": 13.0}, {"step": "Ta(CO)* → Ta* + CO*", "rev-vdW-DF2": [1.1, 1.11, 1.6, 3.7, 5.2], "r²SCAN+rVV10": [1.29, 1.36, -0.8, 1.7, 3.6], "optB88-vdW": [1.05, 1.05, 2.1, 4.2, 5.6], "RPBE": [1.08, 1.08, 1.8, 3.9, 5.4], "bonds_at_the_saddle": "Ta–C 3.25 Å", "log10_prefactor": 13.5}, {"step": "CO* → C* + O*", "times": "1/2", "rev-vdW-DF2": [-1.32, 0.71, 5.7, 7.0, 7.9], "r²SCAN+rVV10": [-1.44, 0.67, 6.1, 7.4, 8.2], "optB88-vdW": [-1.43, 0.67, 6.2, 7.4, 8.3], "RPBE": [-1.41, 0.77, 5.1, 6.5, 7.5], "bonds_at_the_saddle": "C–O 2.11 Å", "log10_prefactor": 13.3}, {"step": "CO* + O* → CO2*", "times": "1/2", "rev-vdW-DF2": [0.91, 1.03, 2.0, 4.0, 5.3], "r²SCAN+rVV10": [0.93, 1.07, 1.5, 3.6, 5.0], "optB88-vdW": [0.98, 1.07, 1.6, 3.6, 5.0], "RPBE": [0.87, 0.99, 2.4, 4.3, 5.6], "bonds_at_the_saddle": "C–O 1.81 Å", "log10_prefactor": 13.0}, {"step": "CO2* → CO2(g)", "times": "1/2", "rev-vdW-DF2": [2.57, 2.57, -10.5, -5.7, -2.4], "r²SCAN+rVV10": [2.9, 2.9, -14.0, -8.6, -4.8], "optB88-vdW": [2.61, 2.61, -10.8, -6.0, -2.6], "RPBE": [1.56, 1.56, 0.3, 3.2, 5.2], "log10_prefactor": 16.9}, {"step": "CO* → CO(g)", "times": "3", "rev-vdW-DF2": [1.96, 1.96, -3.5, 0.1, 2.5], "r²SCAN+rVV10": [2.15, 2.15, -5.5, -1.6, 1.1], "optB88-vdW": [1.94, 1.94, -3.2, 0.3, 2.7], "RPBE": [1.22, 1.22, 4.4, 6.6, 8.1], "log10_prefactor": 17.3}, {"step": "Ta* → Ta(s)", "reaction_energy_eV": {"rev-vdW-DF2": -1.59, "r²SCAN+rVV10": -1.78, "optB88-vdW": -1.56, "RPBE": -1.72}}, {"step": "Ta(s) + N* → TaN(s)", "reaction_energy_eV": {"rev-vdW-DF2": -1.08, "r²SCAN+rVV10": -1.16, "optB88-vdW": -1.04, "RPBE": -0.75}}]}, {"dose": "(CH3)2NNH2", "sum": "(CH3)2NNH2(g) + 1/2 C* → CH3NCH2(g) + 1/2 CH4(g) + H* + N*", "steps": [{"step": "(CH3)2NNH2(g) → (CH3)2NNH2*", "rev-vdW-DF2": [-2.06, 0.0, 5.0, 5.0, 4.9], "r²SCAN+rVV10": [-2.3, 0.0, 5.0, 5.0, 4.9], "optB88-vdW": [-2.14, 0.0, 5.0, 5.0, 4.9], "RPBE": [-0.9, 0.0, 5.0, 5.0, 4.9]}, {"step": "(CH3)2NNH2* → N(CH3)2* + NH2*", "rev-vdW-DF2": [-3.23, 0.32, 10.6, 11.2, 11.5], "r²SCAN+rVV10": [-3.41, 0.39, 9.9, 10.5, 11.0], "optB88-vdW": [-3.35, 0.28, 11.1, 11.5, 11.8], "RPBE": [-3.34, 0.32, 10.6, 11.1, 11.5], "bonds_at_the_saddle": "N–N 1.76 Å", "log10_prefactor": 14.0}, {"step": "N(CH3)2* → CH3NCH2* + H*", "rev-vdW-DF2": [-1.17, 0.94, 3.9, 5.5, 6.5], "r²SCAN+rVV10": [-1.27, 1.02, 3.2, 4.8, 6.0], "optB88-vdW": [-1.09, 1.0, 3.4, 5.0, 6.1], "RPBE": [-0.79, 1.09, 2.4, 4.2, 5.4], "bonds_at_the_saddle": "C–H 1.78 Å", "log10_prefactor": 13.7}, {"step": "CH3NCH2* → CH3NCH2(g)", "rev-vdW-DF2": [3.26, 3.26, -16.0, -10.1, -6.0], "r²SCAN+rVV10": [3.58, 3.58, -19.5, -13.0, -8.4], "optB88-vdW": [3.27, 3.27, -16.1, -10.2, -6.1], "RPBE": [2.18, 2.18, -4.6, -0.7, 2.0], "log10_prefactor": 18.5}, {"step": "NH2* → NH* + H*", "rev-vdW-DF2": [-0.64, 1.0, 4.3, 5.8, 6.9], "r²SCAN+rVV10": [-0.66, 1.03, 3.9, 5.5, 6.7], "optB88-vdW": [-0.66, 1.06, 3.6, 5.3, 6.5], "RPBE": [-0.55, 1.1, 3.2, 4.9, 6.2], "bonds_at_the_saddle": "N–H 1.44 Å", "log10_prefactor": 14.6}, {"step": "NH* → H* + N*", "rev-vdW-DF2": [-0.04, 1.58, -2.6, 0.1, 2.0], "r²SCAN+rVV10": [-0.03, 1.64, -3.1, -0.3, 1.6], "optB88-vdW": [-0.07, 1.62, -3.0, -0.2, 1.8], "RPBE": [-0.02, 1.62, -2.9, -0.2, 1.8], "bonds_at_the_saddle": "N–H 1.46 Å", "log10_prefactor": 14.1}, {"step": "C* + H* → CH*", "times": "1/2", "rev-vdW-DF2": [-0.56, 1.34, -0.5, 1.9, 3.7], "r²SCAN+rVV10": [-0.63, 1.42, -1.4, 1.2, 3.0], "optB88-vdW": [-0.54, 1.35, -0.6, 1.8, 3.6], "RPBE": [-0.64, 1.34, -0.5, 1.9, 3.7], "bonds_at_the_saddle": "C–H 1.90 Å", "log10_prefactor": 13.7}, {"step": "CH* + H* → CH2*", "times": "1/2", "rev-vdW-DF2": [0.75, 1.12, 1.4, 3.5, 4.9], "r²SCAN+rVV10": [0.84, 1.21, 0.4, 2.7, 4.2], "optB88-vdW": [0.77, 1.13, 1.2, 3.4, 4.8], "RPBE": [0.71, 1.09, 1.7, 3.7, 5.1], "bonds_at_the_saddle": "C–H 1.66 Å", "log10_prefactor": 13.3}, {"step": "CH2* + H* → CH3*", "times": "1/2", "rev-vdW-DF2": [0.65, 1.2, 0.2, 2.4, 4.0], "r²SCAN+rVV10": [0.64, 1.21, 0.0, 2.3, 3.9], "optB88-vdW": [0.59, 1.21, 0.1, 2.4, 4.0], "RPBE": [0.4, 1.12, 1.0, 3.1, 4.6], "bonds_at_the_saddle": "C–H 1.47 Å", "log10_prefactor": 13.0}, {"step": "CH3* + H* → CH4*", "times": "1/2", "rev-vdW-DF2": [0.82, 1.14, 0.9, 3.0, 4.5], "r²SCAN+rVV10": [0.89, 1.2, 0.2, 2.5, 4.0], "optB88-vdW": [0.85, 1.21, 0.1, 2.4, 4.0], "RPBE": [0.73, 1.13, 1.0, 3.1, 4.6], "bonds_at_the_saddle": "C–H 1.44 Å", "log10_prefactor": 13.0}, {"step": "CH4* → CH4(g)", "times": "1/2", "rev-vdW-DF2": [0.44, 0.44, 10.2, 10.8, 11.2], "r²SCAN+rVV10": [0.54, 0.54, 9.0, 9.9, 10.4], "optB88-vdW": [0.46, 0.46, 9.9, 10.6, 11.1], "RPBE": [0.02, 0.02, 13.0, 13.1, 13.1], "log10_prefactor": 14.6}]}]}, "competing_reactions": {"fastest_steps_of_each_reactant_and_ligand": {"TaCp(CO)4*": [{"step": "TaCp(CO)4* → Ta(CO)4* + (Cp)*", "rev-vdW-DF2": [-2.02, 0.31, 9.7, 10.3, 10.8], "r²SCAN+rVV10": [-2.11, 0.34, 9.4, 10.1, 10.5], "optB88-vdW": [-1.85, 0.33, 9.6, 10.2, 10.7], "RPBE": [-1.65, 0.39, 8.9, 9.7, 10.2], "bonds_at_the_saddle": "Ta–C 2.78 Å", "log10_prefactor": 13.1}, {"step": "TaCp(CO)4* → TaCp(CO)3* + CO*", "rev-vdW-DF2": [-2.38, 0.51, 8.3, 9.3, 10.0], "r²SCAN+rVV10": [-2.57, 0.6, 7.4, 8.6, 9.4], "optB88-vdW": [-2.19, 0.46, 8.8, 9.8, 10.4], "RPBE": [-1.7, 0.33, 10.3, 11.0, 11.4], "bonds_at_the_saddle": "Ta–C 2.82 Å", "log10_prefactor": 13.8}, {"step": "TaCp(CO)4* → Ta(cyclo[CCHCHCHCH])(CO)4* + H*", "rev-vdW-DF2": [-1.45, 0.65, 7.4, 8.5, 9.2], "r²SCAN+rVV10": [-1.47, 0.75, 6.3, 7.6, 8.5], "optB88-vdW": [-1.33, 0.71, 6.7, 7.9, 8.8], "RPBE": [-1.0, 0.52, 8.8, 9.6, 10.2], "bonds_at_the_saddle": "C–H 1.40 Å", "log10_prefactor": 14.2}, {"step": "TaCp(CO)4* → TaCp(CO)4(g)", "rev-vdW-DF2": [3.77, 3.77, -20.4, -13.4, -8.4], "r²SCAN+rVV10": [4.39, 4.39, -27.1, -18.9, -13.1], "optB88-vdW": [3.9, 3.9, -21.9, -14.6, -9.5], "RPBE": [1.18, 1.18, 7.1, 9.3, 10.9], "log10_prefactor": 19.7}], "(CH3)2NNH2*": [{"step": "(CH3)2NNH2* → N(CH3)2* + NH2*", "values": "as above"}, {"step": "(CH3)2NNH2* → CH3N(CH3)NH* + H*", "rev-vdW-DF2": [-1.43, 0.42, 9.9, 10.5, 10.8], "r²SCAN+rVV10": [-1.53, 0.43, 9.8, 10.4, 10.7], "optB88-vdW": [-1.44, 0.44, 9.7, 10.2, 10.6], "RPBE": [-1.14, 0.44, 9.7, 10.2, 10.6], "bonds_at_the_saddle": "N–H 1.35 Å", "log10_prefactor": 14.1}, {"step": "(CH3)2NNH2* → (CH3)2NNH2(g)", "rev-vdW-DF2": [2.06, 2.06, -3.0, 0.6, 3.1], "r²SCAN+rVV10": [2.3, 2.3, -5.5, -1.5, 1.3], "optB88-vdW": [2.14, 2.14, -3.9, -0.1, 2.5], "RPBE": [0.9, 0.9, 9.3, 10.8, 11.8], "log10_prefactor": 18.7}], "(Cp)*": [{"step": "(Cp)* → cyclo[CCHCHCHCH]* + H*", "rev-vdW-DF2": [-0.78, 0.79, 6.0, 7.3, 8.2], "r²SCAN+rVV10": [-0.8, 0.83, 5.5, 6.9, 7.9], "optB88-vdW": [-0.82, 0.78, 6.1, 7.3, 8.2], "RPBE": [-0.88, 0.81, 5.7, 7.1, 8.0], "bonds_at_the_saddle": "C–H 1.72 Å", "log10_prefactor": 14.2}], "CO*": [{"step": "CO* → C* + O*", "values": "as above"}, {"step": "CO* → CO(g)", "values": "as above"}]}, "the_precursor_alone": {"about": "One dose and purge of the precursor on the clean face at 400 °C, in rev-vdW-DF2's simulation.", "gases_given_off_less_taken_up_per_nm2": {"CO(g)": 14, "TaCp(CO)4(g)": -3.6, "H2(g)": 2.3, "CO2(g)": 0.051}, "left_on_each_nm2": {"Ta(cyclo[CCHCHCHCH])*": 3.2, "CHCC*": 0.63, "C2*": 0.19, "O*": 0.19, "H*": 0.054}, "one_of_its_routes": "TaCp(CO)4(g) → Ta(cyclo[CCHCHCHCH])* + 4 CO(g) + 1/2 H2(g)", "steps": [{"step": "TaCp(CO)4(g) → TaCp(CO)4*", "values": "as above"}, {"step": "TaCp(CO)4* → Ta(CO)4* + (Cp)*", "values": "as above"}, {"step": "Ta(CO)4* → Ta(CO)3* + CO*", "values": "as above"}, {"step": "Ta(CO)3* → Ta(CO)2* + CO*", "values": "as above"}, {"step": "Ta(CO)2* + (Cp)* → TaCp(CO)2*", "rev-vdW-DF2": [0.0, 1.12, 1.8, 4.0, 5.5], "r²SCAN+rVV10": [0.16, 1.34, -0.5, 2.0, 3.8], "optB88-vdW": [-0.1, 0.97, 3.4, 5.3, 6.6], "RPBE": [-0.74, 0.58, 7.6, 8.7, 9.5], "bonds_at_the_saddle": "Ta–C 2.64 Å", "log10_prefactor": 13.8}, {"step": "TaCp(CO)2* → TaCp(CO)* + CO*", "rev-vdW-DF2": [-0.47, 0.04, 12.3, 12.4, 12.4], "r²SCAN+rVV10": [-0.52, 0.07, 12.0, 12.1, 12.2], "optB88-vdW": [-0.46, 0.04, 12.4, 12.4, 12.5], "RPBE": [-0.33, 0.0, 12.9, 12.9, 12.9], "bonds_at_the_saddle": "Ta–C 2.68 Å", "log10_prefactor": 12.8}, {"step": "TaCp(CO)* → Ta(Cp)* + CO*", "rev-vdW-DF2": [1.08, 1.4, -1.1, 1.5, 3.3], "r²SCAN+rVV10": [1.14, 1.56, -2.8, 0.1, 2.1], "optB88-vdW": [1.09, 1.36, -0.6, 1.9, 3.6], "RPBE": [1.13, 1.26, 0.4, 2.7, 4.3], "bonds_at_the_saddle": "Ta–O 2.86 Å", "log10_prefactor": 13.8}, {"step": "Ta(Cp)* → Ta(cyclo[CCHCHCHCH])* + H*", "rev-vdW-DF2": [-0.44, 0.62, 7.0, 8.0, 8.7], "r²SCAN+rVV10": [-0.5, 0.66, 6.6, 7.7, 8.4], "optB88-vdW": [-0.4, 0.68, 6.4, 7.5, 8.3], "RPBE": [-0.2, 0.75, 5.7, 6.9, 7.7], "bonds_at_the_saddle": "C–H 1.51 Å", "log10_prefactor": 13.5}, {"step": "CO* → CO(g)", "times": "4", "values": "as above"}, {"step": "2 H* → H2(g)", "times": "1/2", "note": "No minimum was found for H2*, whose pieces stand for it.", "rev-vdW-DF2": [1.92, 1.92, -4.5, -1.0, 1.4], "r²SCAN+rVV10": [2.09, 2.09, -6.3, -2.5, 0.2], "optB88-vdW": [1.9, 1.9, -4.3, -0.9, 1.6], "RPBE": [1.61, 1.61, -1.2, 1.7, 3.8], "log10_prefactor": 15.9}]}, "by_thermodynamics": {"about": "Each reactant's most favourable overall reaction by itself or with the film, whatever its rate, among the calculated solids and this network's gases, by rev-vdW-DF2's free energy at 300 °C.", "TaCp(CO)4": {"reaction": "18/5 TaN(s) + TaCp(CO)4(g) → 4/5 Ta2O5(s) + 3/5 Ta5N6(s) + 31/4 C(s) + 5/4 CH4(g)", "electronic energy, and free energy at 200, 300 and 400 °C with each gas at 1 bar, in eV": {"rev-vdW-DF2": [-11.16, -10.56, -10.43, -10.29], "r²SCAN+rVV10": [-12.06, -11.46, -11.33, -11.19], "optB88-vdW": [-11.65, -11.06, -10.92, -10.78], "RPBE": [-8.69, -8.1, -7.96, -7.82]}, "agreement": "The functionals agree on the sign at 300 °C, where they differ by up to 3.37 eV, or 33% of its mean size."}, "(CH3)2NNH2": {"reaction": "10 TaN(s) + (CH3)2NNH2(g) → 2 Ta5N6(s) + 2 CH4(g)", "electronic energy, and free energy at 200, 300 and 400 °C with each gas at 1 bar, in eV": {"rev-vdW-DF2": [-3.41, -4.39, -4.54, -4.68], "r²SCAN+rVV10": [-3.51, -4.49, -4.64, -4.78], "optB88-vdW": [-3.68, -4.66, -4.81, -4.95], "RPBE": [-3.08, -4.06, -4.2, -4.35]}, "agreement": "The functionals agree on the sign at 300 °C, where they differ by up to 0.61 eV, or 13% of its mean size."}}, "decomposition_in_the_gas": {"method": "Single points in Gaussian bases in our DFT code, on PBE0-D3(BJ) structures, for the single steps that a search with the learned potential OrbMol-v2 found likeliest. Saddles have transition-state theory's rates, and bonds that break without one a ceiling, from rejoining at every collision. The rates are for 10 Pa of the vapour in 100 Pa of N2, and are forward ones alone, so less is lost where the products rejoin. Surfaces, chains and routes of several steps aren't counted, and can be far faster. Against 5 measured rates of silanes' and aluminium alkyls' eliminations at high pressure, the rates were off by a mean factor of 18.1 in ωB97M-V, 19.8 in PBE0-D3(BJ) and 86.0 in r²SCAN-D4. As free-energy barriers, in ωB97M-V, 8 differences between them of over 0.2 eV (0.68 on average) were 29% off, and 100% had the right sign. So ωB97M-V missed our pass mark (tenfold, with differences under 50% off and 85% right in sign). No transition metal's rate was checked, nor the slowing at low pressure. These rates aren't in the simulation.", "TaCp(CO)4": {"fastest_at_400_°C": "TaCp(CO)4 → TaCp(CO)3 + CO", "doubts": ["Some of these results are doubtful; see the notes after them."], "log10 of a ceiling on the calculated channels' forward rate per second at 200, 300 and 400 °C": {"ωB97M-V": [-0.8, 2.6, 4.9], "PBE0-D3(BJ)": [-5.3, -1.1, 1.8], "r²SCAN-D4": [-6.6, -2.2, 0.9], "ωB97M(2)": [-4.7, -0.6, 2.2], "CCSD(T)": [-3.4, 0.5, 3.1]}, "notes_on_the_results": {"doubts": ["The fastest channel, TaCp(CO)4 → TaCp(CO)3 + CO, needs a change of spin, so its real rate may be lower by many powers of ten."]}}, "(CH3)2NNH2": {"fastest_at_400_°C": "(CH3)2NNH2 → N(CH3)2 + NH2", "log10 of a ceiling on the calculated channels' forward rate per second at 200, 300 and 400 °C": {"ωB97M-V": [-9.6, -4.9, -1.7], "PBE0-D3(BJ)": [-8.5, -4.0, -1.1], "r²SCAN-D4": [-6.3, -2.5, 0.1], "ωB97M(2)": [-10.2, -5.3, -2.0], "CCSD(T)": [-9.4, -4.7, -1.6]}}}}, "simulated_growth": {"about": "Simulated every 25 °C. Growth is the metal's atoms a nm² in the last cycle, and counts from 0.15. It's unlimited, as in chemical vapour deposition, if it's over 30 or if a dose of the precursor by itself still deposits over a quarter as much after 200 to 1,900 s of it, on the shared steps, which lack any traps or routes that this cycle's add. That deposit may then still be changing, by tenfold or more. What one reactant deposits otherwise is named at about that share, and etching is a net loss of the metal. Such rates assume an endless supply of gas. Self-limited growth needn't be saturated, since the cycle may clear the residues that stop a reactant by itself. A window is where growth is self-limited, the metal's share of the deposit is within 9 at.% of the film's, the precursor doesn't go on depositing with its residues, and no foreign solid is named. One is named only if it's favoured at the end of every dose (in unlimited growth, of the precursor's), among the elements and the incomplete set of compounds, nearly all binary, that were calculated. The face also has to hold over one atom a nm² of each of its foreign elements, even if only in whole ligands, so a solid may be favoured within a window too. Of several, the one that gains most for each of its atoms is named, though another may be more stable. All four functionals put every checked deposition from a halide, a carbonyl or RuO4 too far uphill, by about half of its enthalpy's mean size, so a lack of growth, or etching, may be false even where they agree.", "doubt": "On a nitride the model has only some of the states through which a real cycle may run, and the metal has to lose its halogens and organic ligands before it joins the film. That can decide the outcome, so a lack of growth may be false. As the precursor lands, a ligand already lets go of much of its hold on the metal, so its binding includes that, and its first barriers aren't those of the whole molecule. Whether a search finds such a form is partly chance, and can make similar precursors' binding differ by over 2 eV. The precursor's carbon has no sink in the model's main runs, so any that stays shuts the face, and limits the growth by assumption. A lack of deposition by the precursor alone, or a window's upper end, is therefore no sign that it's stable. In the other limit, if its carbon can also become graphite with no barrier, which may be too easy, the precursor alone first goes on depositing at 600 °C in rev-vdW-DF2. Only bare C atoms and chains become graphite, so any other fragments can jam the face, and delay that by over 100 K.", "rev-vdW-DF2": {"outcomes": {"50 to 525 °C": "no growth of TaN, with solid C favoured", "550 to 625 °C": "no growth of TaN, with solid TaC favoured", "650 °C": "no growth of TaN, with solid C favoured"}, "°C": [100, 150, 200, 250, 300, 350, 400], "Ta in a cycle": [0, 0, 0, 0, 0, 0, 0], "N in a cycle": [0, 0, 0, 0, 0.0072, 0, 0], "Ta from the precursor alone, with no sink for its carbon": [0, 0, 0, 0, 0, 0, 0], "Ta from the precursor alone, if its residues can form solids, and its carbon graphite, with no barrier": [0, 0, 0, 0, 0.0087, 0, 0], "still_changing_in_the_last_cycle": "475 °C", "C left in broken ligands by its first dose": [0.2, 1.2, 2.3, 2.4, 3.3, 13, 18], "at_400_°C_where_the_cycles_give_no_growth": {"left_on_each_nm2": {"Ta(cyclo[CCHCHCHCH])*": 3.2, "N*": 1.8, "CHCC*": 1.1, "C2*": 0.083}, "most_limiting_step": "Ta(cyclo[CCHCHCHCH])* → Ta* + cyclo[CCHCHCHCH]*, in the dose and purge of (CH3)2NNH2. Its barrier on the bare face is 2.51 eV. Made ten times faster both ways, it raises the growth a few cycles later from 0.00089 to 0.0087, the most of 6 tried that pile up no residue. Over the last 20 of 200 more cycles the mean growth is 0.0053 with that haste, and 0.00085 without. It makes a bare adatom, which real growth may not need."}}, "r²SCAN+rVV10": {"outcomes": {"50 to 550 °C": "no growth of TaN, with solid C favoured", "575 to 650 °C": "no growth of TaN, with solid TaC favoured"}, "°C": [100, 150, 200, 250, 300, 350, 400], "Ta in a cycle": [0, 0, 0, 0, 0, 0, 0], "N in a cycle": [0, 0, 0, 0, 0.012, 0, 0], "Ta from the precursor alone, with no sink for its carbon": [0, 0, 0, 0, 0, 0, 0], "Ta from the precursor alone, if its residues can form solids, and its carbon graphite, with no barrier": [0, 0, 0, 0, 0, 0, 0], "still_changing_in_the_last_cycle": "500 to 575 and 650 °C", "C left in broken ligands by its first dose": [0.32, 1.4, 2.6, 2.8, 2.3, 6.4, 16], "at_400_°C_where_the_cycles_give_no_growth": {"left_on_each_nm2": {"N*": 3.6, "Ta(cyclo[CCHCHCHCH])*": 3.4, "CHCC*": 0.99}, "most_limiting_step": "Ta(cyclo[CCHCHCHCH])* → Ta* + cyclo[CCHCHCHCH]*, in the dose and purge of (CH3)2NNH2. Its barrier on the bare face is 2.64 eV. Made ten times faster both ways, it raises the growth a few cycles later from 8.8e-05 to 0.00088, the most of 19 tried that pile up no residue. Over the last 20 of 200 more cycles the mean growth is 0.00084 with that haste, and 8.8e-05 without. It makes a bare adatom, which real growth may not need."}}, "optB88-vdW": {"outcomes": {"50 to 475 °C": "no growth of TaN, with solid C favoured", "500 to 625 °C": "no growth of TaN, with solid TaC favoured", "650 °C": "no growth of TaN, with solid C favoured"}, "°C": [100, 150, 200, 250, 300, 350, 400], "Ta in a cycle": [0, 0, 0, 0, 0, 0, 0.0058], "N in a cycle": [0, 0, 0, 0.0072, 0.0085, 0, 0.0058], "Ta from the precursor alone, with no sink for its carbon": [0, 0, 0, 0, 0, 0, 0], "Ta from the precursor alone, if its residues can form solids, and its carbon graphite, with no barrier": [0, 0, 0, 0, 0, 0, 0], "still_changing_in_the_last_cycle": "275 to 325, 425 to 450 and 650 °C", "C left in broken ligands by its first dose": [0.45, 1.4, 2.0, 2.2, 6.6, 18, 20], "at_400_°C_where_the_cycles_give_no_growth": {"left_on_each_nm2": {"Ta(cyclo[CCHCHCHCH])*": 3.2, "N*": 1.1, "CHCC*": 0.99, "C2*": 0.58}, "most_limiting_step": "None was confirmed. Making Ta(cyclo[CCHCHCHCH])* → Ta* + cyclo[CCHCHCHCH]* ten times faster both ways raises the growth a few cycles later from 0.0057 to 0.051, the most of 8 tried that pile up no residue, but that gain fades. Over the last 20 of 200 more cycles the mean growth is 0.0018 with that haste, and 0.0041 without. No other step was followed so long."}}, "RPBE": {"outcomes": {"50 to 650 °C": "no growth of TaN, with solid C favoured"}, "°C": [100, 150, 200, 250, 300, 350, 400], "Ta in a cycle": [0, 0, 0, 0, 0, 0, 0], "N in a cycle": [0, 0, 0, 0, 0.0073, 0.012, -0.0067], "Ta from the precursor alone, with no sink for its carbon": [0, 0, 0, 0, 0, 0, 0], "Ta from the precursor alone, if its residues can form solids, and its carbon graphite, with no barrier": [0, 0, 0, 0, 0, 0, 0], "still_changing_in_the_last_cycle": "300 and 625 °C", "where_the_film_loses_almost_only_N,_which_can't_last": "400 and 600 °C", "C left in broken ligands by its first dose": [0.23, 0.47, 1.4, 4.5, 7.9, 9.7, 9.6], "at_400_°C_where_the_cycles_give_no_growth": {"left_on_each_nm2": {"N*": 3.6, "CHCC*": 2.4, "TaCpN*": 1.4, "CH*": 0.23}, "most_limiting_step": "The face is still slowly filling with C, of which the doses remove less than they bring."}}, "rev-vdW-DF2, if every adsorbate crowds every other": {"50 to 300 °C": "no growth of TaN, with solid C favoured", "325 to 350 °C": "no growth of TaN", "375 to 650 °C": "no growth of TaN, with solid TaC favoured"}}, "one_simulated_cycle": {"about": "Cycle 100 of rev-vdW-DF2's simulation at 400 °C, on each nm². Only the largest amounts are given.", "doses": [{"dose": "TaCp(CO)4", "gases_given_off_less_taken_up": {}, "left_after_its_purge": {"Ta(cyclo[CCHCHCHCH])*": 3.2, "N*": 1.8, "CHCC*": 1.1, "C2*": 0.083}, "change_in_solids": {}}, {"dose": "(CH3)2NNH2", "gases_given_off_less_taken_up": {}, "left_after_its_purge": {"Ta(cyclo[CCHCHCHCH])*": 3.2, "N*": 1.8, "CHCC*": 1.1, "C2*": 0.083}, "change_in_solids": {}}]}, "simulated_window_up_to_400_°C": {"rev-vdW-DF2": "none", "r²SCAN+rVV10": "none", "optB88-vdW": "none", "RPBE": "none", "agreement": "No functional has one.", "rev-vdW-DF2, if every adsorbate crowds every other": "none"}}